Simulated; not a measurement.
{"material": "amorphous SiO₂/largely crystalline HfO₂ with an oxide layer of 75% Ti and 25% Li", "family": "dipole layers between amorphous silica and largely crystalline hafnia", "design": {"dopant": "Li", "codopant": "Ti", "share": 75}, "added_cations_1e14_per_cm2": {"Li": 1.81, "Ti": 5.44}, "method": "Learned potentials made this structure. NEP89 quenched the two films, and PET-MAD relaxed them, and then, with every mass set to 25 u, melted the middle of the stack at 5000 K, held it at 3200 K for 4.5 ps, cooled it to 1400 K in 9 ps and then to 100 K, and relaxed it. r²SCAN at 500 eV (PAW, Γ point, dipole correction) then relaxed it for up to 12 steps, towards 0.12 eV/Å. Atoms tagged 0 stayed where the potentials put them, and those tagged 2 moved as one body. The undoped stacks' and crystalline oxides' values were calculated beforehand in the DFT code, with the same PAW files. A threshold shift is the vacuum step of a blank, which is the same stack with a layer of HfO₂, less this stack's.", "check_against_measurements": "This method missed its check: for six elements, differences between mean shifts were 0.32 V off, where 0.25 was allowed and predicting no change gives 0.44. That supports a large change's direction, and not its size. The other quantities are unchecked. No measured shift was compared for Li. Measured with Ti alone, in other stacks: about +0.25 V for 1 nm of its oxide (Maeng et al., Applied Physics Letters 96, 082905, 2010).", "limits": "There is no silicon channel, gate metal or fixed charge, and the layer was put at the interface by hand. The potentials have no explicit long-range electrostatics. PET-MAD's energies favour large dipoles more than r²SCAN's do, so it probably exaggerates differences between layers. The slab's free faces can set its gap. The melt's height is fixed by an assumed volume for each oxide, which the added thickness mostly repeats.", "note": "This is one small glass. Its step scatters from glass to glass by 0.6 to 1.2 V, depending on the layer, so only the mean of many is a prediction. A state's shares are as the DFT code divides it among the atoms, and another division would give other shares.", "zero_of_the_shifts": "The blank only adds HfO₂ to HfO₂, which should shift nothing, yet its vacuum step lies 0.26 ± 0.05 V from that of the stack with no layer, for an unknown cause. So the zero of these shifts is unsure by about that much, and those from the blank were mostly more negative than the measured ones.", "threshold_shift_of_all_cells_V": {"mean": -0.454, "standard_error": 0.077, "cells": 128, "mean_from_the_stack_with_no_layer": -0.189}, "r2SCAN": {"vacuum_step_hafnia_less_silica_eV": 0.078, "slab_gap_eV": 2.772, "highest_filled_state_shares": {"Si": 0.0, "O": 0.95, "Hf": 0.05, "Ti": 0.0, "Li": 0.0}, "lowest_empty_state_shares": {"Si": 0.02, "O": 0.19, "Hf": 0.01, "Ti": 0.78, "Li": 0.0}, "threshold_shift_V": -1.618, "largest_force_left_eV_per_angstrom": 0.401, "dopants": {"Li": {"effective_coordination_number": 4.38, "oxygen_bond_angstrom": 2.127, "share_of_its_oxygens_on_Si": 0.6, "share_of_its_oxygens_on_Hf": 0.3}, "Ti": {"effective_coordination_number": 4.28, "oxygen_bond_angstrom": 1.861, "share_of_its_oxygens_on_Si": 0.54, "share_of_its_oxygens_on_Hf": 0.38}}, "Si_O_Si_bridges": 39, "oxygens_on_one_Si": 18, "O_O_bonds": 0}, "structure_from_the_learned_potentials": {"cell_angstrom": [10.5, 10.5, 29.0], "elements": "Si O Si O O O O Si Si Si O Si Si O O O O O Si O O O Si Si O O Si O O Si Si O Si O O O O O Si O O Si O O O O O Si Si O O O O Si Si O O O O O O Si Si O O O O Si O Si O O O Hf Hf O Hf Hf O Hf Hf O O O O O O O O O Hf Hf Hf O O O O O O O Hf Hf Hf Hf O O O O Hf O O O Hf O O Hf O O O O O Hf O O O O O Hf O O O O Hf O Hf Hf Hf Hf O O O O O Hf O Ti O O Ti O Li O Ti O O Ti O O Li O Ti O Ti O O", "tags": "111110010000110110011101010101100001001110000101001011000001110010111011222111211211211111222111121211121212111112122212112122121112111112111221111111111111111111111", "positions_angstrom": [[6.698, 6.681, 9.923], [10.188, 9.88, 14.579], [0.362, 5.971, 12.794], [2.851, 1.937, 11.98], [7.021, 2.981, 10.095], [4.228, 0.771, 6.098], [3.615, 0.023, 8.452], [0.131, 5.179, 9.701], [8.544, 1.323, 6.214], [1.654, 8.799, 6.718], [7.317, 7.693, 6.195], [6.32, 3.353, 6.25], [5.413, 3.341, 13.597], [7.326, 5.48, 10.884], [10.498, 6.438, 8.639], [6.801, 4.13, 13.478], [9.575, 5.269, 13.416], [3.289, 8.769, 6.549], [4.272, 9.977, 7.067], [3.962, 7.111, 12.797], [0.354, 1.127, 12.378], [3.854, 7.837, 17.038], [1.027, 1.058, 5.929], [5.69, 2.982, 9.216], [3.034, 5.487, 8.115], [4.631, 2.002, 9.972], [7.544, 6.204, 6.838], [0.345, 5.755, 11.167], [8.376, 9.32, 8.078], [4.321, 2.347, 11.512], [8.064, 4.021, 10.721], [3.107, 3.1, 7.224], [0.102, 6.146, 7.059], [7.594, 2.522, 5.665], [7.888, 10.376, 5.798], [1.36, 3.857, 16.816], [9.104, 5.886, 6.531], [1.35, 9.315, 8.26], [1.774, 0.742, 11.717], [7.012, 0.11, 9.65], [9.284, 4.257, 9.646], [2.081, 4.222, 7.759], [1.308, 1.248, 7.535], [0.946, 4.78, 6.752], [2.177, 1.953, 5.151], [1.755, 5.204, 13.332], [8.712, 1.345, 7.858], [6.669, 9.621, 10.883], [7.343, 9.203, 6.798], [6.665, 4.953, 6.257], [5.089, 9.488, 11.214], [1.139, 9.95, 5.671], [7.195, 8.095, 10.552], [4.001, 5.615, 9.446], [8.544, 0.18, 8.982], [5.803, 9.532, 7.19], [6.145, 2.661, 7.728], [0.892, 7.412, 6.41], [7.179, 6.339, 8.416], [5.648, 2.255, 14.887], [1.193, 3.984, 9.149], [0.214, 8.357, 14.557], [2.012, 0.276, 8.646], [4.918, 3.121, 5.413], [3.057, 5.515, 10.747], [10.025, 1.533, 5.569], [1.612, 0.832, 10.076], [2.425, 7.489, 16.379], [5.033, 4.42, 9.181], [3.613, 2.255, 5.924], [5.061, 6.822, 9.763], [9.442, 0.63, 10.227], [2.081, 9.635, 22.0], [9.087, 7.963, 23.13], [0.348, 5.527, 21.522], [0.329, 6.328, 19.662], [9.11, 2.745, 20.624], [6.445, 0.45, 14.012], [9.096, 4.537, 22.028], [7.821, 7.873, 16.174], [5.632, 7.879, 19.323], [7.338, 6.718, 23.258], [5.986, 4.27, 17.727], [7.168, 1.022, 20.692], [5.585, 1.571, 22.705], [9.066, 1.302, 19.063], [9.171, 3.937, 18.831], [4.17, 4.346, 14.101], [7.26, 1.34, 16.836], [7.463, 8.875, 19.626], [3.828, 0.236, 22.537], [7.329, 0.235, 22.549], [5.584, 7.972, 23.124], [4.105, 6.134, 19.248], [3.781, 1.018, 20.663], [2.295, 2.414, 15.045], [3.819, 8.737, 19.796], [3.839, 9.158, 23.84], [2.066, 9.795, 18.338], [9.088, 1.567, 22.72], [0.361, 0.384, 18.827], [4.511, 5.798, 17.32], [3.852, 0.142, 18.795], [3.848, 5.53, 21.52], [3.845, 3.604, 20.472], [2.086, 1.571, 22.702], [6.221, 6.96, 17.433], [2.076, 7.064, 21.324], [7.848, 5.0, 17.975], [0.134, 8.993, 19.652], [7.263, 3.608, 20.476], [7.348, 6.23, 19.637], [2.11, 2.624, 20.923], [5.598, 4.544, 22.017], [8.777, 3.02, 11.814], [0.326, 0.233, 22.548], [5.578, 7.063, 21.318], [3.837, 6.716, 23.261], [7.39, 9.651, 15.198], [0.333, 9.153, 23.849], [5.571, 1.728, 18.89], [7.284, 0.322, 18.724], [7.327, 9.156, 23.849], [0.442, 7.562, 13.116], [2.097, 4.541, 22.019], [0.338, 6.712, 23.267], [7.089, 6.687, 14.755], [7.352, 5.528, 21.52], [0.44, 3.636, 20.506], [9.59, 7.504, 15.322], [4.841, 9.751, 13.886], [5.586, 9.636, 21.988], [5.409, 2.452, 16.969], [0.282, 1.104, 16.812], [9.037, 0.438, 15.856], [9.107, 7.683, 19.4], [5.585, 2.606, 20.916], [2.083, 7.967, 23.129], [8.783, 9.631, 17.415], [2.886, 6.017, 15.814], [0.471, 1.092, 20.727], [9.09, 7.06, 21.322], [9.081, 9.631, 22.003], [1.91, 7.944, 19.373], [1.725, 8.363, 15.218], [1.891, 2.091, 16.857], [5.578, 9.71, 18.263], [1.418, 7.193, 17.6], [8.002, 5.182, 14.414], [7.419, 10.349, 12.182], [10.352, 2.278, 9.321], [1.918, 1.867, 18.817], [2.522, 4.173, 15.328], [3.732, 1.242, 17.026], [4.652, 3.9, 11.902], [3.466, 5.413, 12.558], [8.252, 4.512, 16.02], [8.841, 6.786, 17.639], [0.379, 4.784, 18.362], [2.397, 9.835, 12.181], [9.053, 1.26, 12.208], [3.898, 3.884, 16.626], [3.982, 8.964, 12.572], [5.436, 1.842, 12.601], [8.393, 1.343, 13.98]]}, "structure_after_r2SCAN": {"cell_angstrom": [10.5, 10.5, 29.0], "elements": "Si O Si O O O O Si Si Si O Si Si O O O O O Si O O O Si Si O O Si O O Si Si O Si O O O O O Si O O Si O O O O O Si Si O O O O Si Si O O O O O O Si Si O O O O Si O Si O O O Hf Hf O Hf Hf O Hf Hf O O O O O O O O O Hf Hf Hf O O O O O O O Hf Hf Hf Hf O O O O Hf O O O Hf O O Hf O O O O O Hf O O O O O Hf O O O O Hf O Hf Hf Hf Hf O O O O O Hf O Ti O O Ti O Li O Ti O O Ti O O Li O Ti O Ti O O", "tags": "111110010000110110011101010101100001001110000101001011000001110010111011222111211211211111222111121211121212111112122212112122121112111112111221111111111111111111111", "positions_angstrom": [[6.725, 6.668, 9.936], [10.373, 9.83, 14.652], [0.415, 5.968, 12.774], [2.921, 1.969, 12.005], [7.051, 3.013, 10.058], [4.228, 0.771, 6.098], [3.615, 0.023, 8.452], [0.142, 5.184, 9.703], [8.544, 1.323, 6.214], [1.654, 8.799, 6.718], [7.317, 7.693, 6.195], [6.32, 3.353, 6.25], [5.586, 3.196, 13.86], [7.368, 5.479, 10.894], [10.498, 6.438, 8.639], [6.864, 4.124, 13.681], [9.628, 5.293, 13.435], [3.289, 8.769, 6.549], [4.272, 9.977, 7.067], [4.044, 7.095, 12.787], [0.423, 1.152, 12.368], [4.118, 7.602, 16.837], [1.027, 1.058, 5.929], [5.693, 2.99, 9.225], [3.034, 5.487, 8.115], [4.71, 1.982, 10.038], [7.544, 6.204, 6.838], [0.286, 5.801, 11.152], [8.376, 9.32, 8.078], [4.384, 2.453, 11.556], [8.097, 4.014, 10.72], [3.107, 3.1, 7.224], [0.102, 6.146, 7.059], [7.594, 2.522, 5.665], [7.888, 10.376, 5.798], [1.904, 3.606, 17.151], [9.104, 5.886, 6.531], [1.35, 9.315, 8.26], [1.861, 0.773, 11.727], [7.023, 0.107, 9.655], [9.315, 4.235, 9.648], [2.081, 4.222, 7.759], [1.308, 1.248, 7.535], [0.946, 4.78, 6.752], [2.177, 1.953, 5.151], [1.809, 5.182, 13.174], [8.712, 1.345, 7.858], [6.696, 9.605, 10.882], [7.343, 9.203, 6.798], [6.665, 4.953, 6.257], [5.12, 9.464, 11.2], [1.139, 9.95, 5.671], [7.236, 8.087, 10.551], [3.998, 5.619, 9.45], [8.544, 0.18, 8.982], [5.803, 9.532, 7.19], [6.145, 2.661, 7.728], [0.892, 7.412, 6.41], [7.179, 6.339, 8.416], [5.899, 2.075, 15.048], [1.209, 3.983, 9.155], [0.35, 8.291, 14.608], [2.012, 0.276, 8.646], [4.918, 3.121, 5.413], [2.988, 5.652, 10.701], [10.025, 1.533, 5.569], [1.651, 0.859, 10.08], [2.611, 7.301, 16.369], [4.999, 4.408, 9.107], [3.613, 2.255, 5.924], [5.094, 6.794, 9.78], [9.464, 0.613, 10.216], [2.445, 9.429, 22.159], [9.451, 7.758, 23.289], [0.712, 5.321, 21.681], [0.692, 6.112, 19.798], [9.473, 2.523, 20.834], [6.606, 0.31, 14.063], [9.461, 4.331, 22.186], [8.024, 7.851, 16.359], [6.056, 7.777, 19.548], [7.702, 6.512, 23.417], [6.332, 4.187, 17.949], [7.519, 0.819, 20.852], [5.949, 1.365, 22.863], [9.44, 1.114, 19.239], [9.473, 3.773, 18.953], [4.224, 4.085, 14.025], [7.619, 1.33, 17.021], [7.89, 8.728, 19.745], [4.192, 0.03, 22.696], [7.693, 0.029, 22.708], [5.949, 7.766, 23.282], [4.316, 6.048, 19.333], [4.161, 0.843, 20.836], [2.531, 2.219, 15.2], [4.202, 8.602, 19.936], [4.204, 8.952, 23.999], [2.451, 9.602, 18.457], [9.452, 1.361, 22.879], [0.734, 0.19, 18.997], [4.826, 5.762, 17.441], [4.19, 0.018, 18.954], [4.212, 5.324, 21.679], [4.203, 3.428, 20.625], [2.451, 1.365, 22.861], [6.479, 6.922, 17.674], [2.44, 6.859, 21.482], [8.221, 4.867, 18.066], [0.504, 8.789, 19.757], [7.645, 3.387, 20.696], [7.731, 6.046, 19.79], [2.476, 2.418, 21.087], [5.962, 4.338, 22.176], [8.765, 3.012, 11.836], [0.691, 0.027, 22.706], [5.942, 6.858, 21.477], [4.201, 6.51, 23.42], [7.552, 9.624, 15.296], [0.697, 8.947, 24.008], [5.931, 1.6, 19.057], [7.642, 0.194, 18.872], [7.691, 8.95, 24.008], [0.529, 7.552, 13.142], [2.461, 4.335, 22.178], [0.702, 6.507, 23.426], [7.186, 6.598, 15.04], [7.717, 5.322, 21.679], [0.801, 3.436, 20.623], [9.699, 7.464, 15.369], [4.964, 9.697, 13.874], [5.951, 9.43, 22.147], [5.811, 2.377, 17.174], [0.56, 0.926, 16.979], [9.291, 0.401, 15.956], [9.509, 7.445, 19.562], [5.946, 2.417, 21.097], [2.448, 7.761, 23.288], [8.995, 9.56, 17.436], [2.867, 5.808, 15.764], [0.821, 0.896, 20.9], [9.454, 6.854, 21.481], [9.445, 9.425, 22.162], [2.33, 7.737, 19.496], [1.843, 8.224, 15.294], [2.236, 1.84, 16.975], [5.939, 9.582, 18.423], [1.775, 7.069, 17.718], [8.14, 5.162, 14.551], [7.459, 10.32, 12.183], [10.46, 2.238, 9.409], [2.307, 1.592, 19.016], [2.897, 3.99, 15.524], [4.109, 1.187, 17.197], [4.623, 4.035, 11.665], [3.507, 5.391, 12.481], [8.527, 4.379, 16.085], [9.112, 6.705, 17.739], [0.769, 4.381, 18.7], [2.468, 9.857, 12.187], [9.115, 1.252, 12.218], [4.425, 3.893, 16.564], [4.04, 8.937, 12.576], [5.489, 1.962, 12.693], [8.547, 1.254, 13.989]]}, "run_times": ["melt and quench of 2 cells with the learned potential PET-MAD, 64 runs (165 atoms): 2,270 to 5,485 s each on 4 vCPUs (AMD EPYC, Intel Xeon).", "r²SCAN relaxation, 128 runs (165 atoms): 124 to 843 s each on 16 vCPUs (AMD EPYC, Intel Xeon).", "HSE06 single point, 4 runs (165 atoms): 485 to 1,230 s each on 16 vCPUs (AMD EPYC, Intel Xeon)."]}